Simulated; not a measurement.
{"formula": "Pb2Cu(PO4)2", "space_group": "C2/m", "property": "magnetic ground state among collinear orders", "method": {"name": "r²SCAN", "program": "dft", "known_error": "On insulators without a U in our tests, it told rightly whether a magnet has a net moment or is an antiferromagnet in 124 of 135, missed measured ordered moments by 0.4 μB on average, and gave an order to 9 of 22 that really have none. Its competing phases and elements may have used any of our builds. Put on one zero, their energies agreed within 0.13 meV per atom in nine of ten, but about one magnetic run in fifty ended in another state."}, "notes": ["The moments are spins alone, and a site's is that within a sphere whose radius is about 0.4 of its atom's shortest bond.", "A label such as O3 counts that element's sites, in the structure's order.", "The values with spin–orbit coupling rest on a further run, with no atom moved and the spins started along c. All the others leave it out.", "r²SCAN binds monovalent Cu in oxides too weakly against divalent Cu and the metal, by about 0.1 eV for each Cu atom in our test against measurement. So it makes Cu₂O unstable against CuO and Cu, though the real one is stable."], "caution": "Some of these results are doubtful; see the notes after them.", "structure": {"cell": {"a": 11.629, "b": 5.111, "c": 6.68, "beta": 105.46}, "sites": [["Pb", "4i", 0.3342, 0, 0.2882], ["Cu", "2a", 0, 0, 0], ["P", "4i", 0.3586, 0, 0.7957], ["O", "4i", 0.2307, 0, 0.6534], ["O", "4i", 0.4484, 0, 0.6645], ["O", "8j", 0.1257, 0.2564, 0.0598]], "relaxed_in": "r²SCAN", "starting_structure": "a calculated one, made by putting other elements into a structure from the Materials Project or the Crystallography Open Database and relaxing it with the learned potential PET-OMat"}, "values": {"magnetic_order": "antiferromagnetic", "kind_of_order_is_decided_in_this_method": true, "net_moment_μB_per_formula_unit": 0.0, "site_moments_μB": {"Cu": [0.69, -0.69], "O3": [0.05, -0.05]}, "with_spin_orbit": {"sizes_of_spin_moments_μB": {"Cu": 0.69}}, "without_it_on_the_same_k_points": {"sizes_of_spin_moments_μB": {"Cu": 0.69}}, "list_of_orders": [{"order": "the ground state's order (spins opposed in all of the Cu–Cu pairs at 5.11 Å, half at 6.35 Å and all at 6.68 Å)", "energy_meV_per_magnetic_atom": -17.2}, {"order": "spins opposed in all of the Cu–Cu pairs at 5.11 Å, half at 6.35 Å and none at 6.68 Å", "energy_meV_per_magnetic_atom": -17.2}, {"order": "spins opposed in none of the Cu–Cu pairs at 5.11 Å, all at 6.35 Å and none at 6.68 Å", "energy_meV_per_magnetic_atom": -0.2}, {"order": "spins opposed in none of the Cu–Cu pairs at 5.11 Å, all at 6.35 Å and all at 6.68 Å", "energy_meV_per_magnetic_atom": -0.2}, {"order": "parallel spins", "energy_meV_per_magnetic_atom": 0}]}, "ground_state": {"method": "r²SCAN", "program": "dft", "energy_above_hull_meV_per_atom": 1}, "notes_on_the_results": {"notes": ["By their coarse meshes of k-points, the list's energies can be several meV off.", "Spins are opposed in all of the Cu–Cu pairs at 5.11 Å and in half at 6.35 Å. The spins form alternating (1 1 −1) layers, 4.0 Å apart.", "This is the lowest state found from seven collinear starts. The list's distances and energies, per Cu, are from rougher runs with fewer k-points, on the structure relaxed from parallel spins. With the two compared states relaxed and with the full k-points, this state lies 17.4 meV per Cu below parallel spins. The list leaves out further states, from 0.0 up.", "Without a U, the gap in r²SCAN of a compound with moments on an open d shell can be several times too narrow."]}}